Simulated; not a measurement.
{"formula": "NiInNbSe3", "space_group": "P2_1/m", "property": "orbital make-up of the electronic states", "method": {"name": "r²SCAN, with Löwdin's projections of the states", "program": "our DFT code", "known_error": "In our tests on 61 crystals, our DFT code and VASP agreed within 0.05 eV on a centre and 1 point on a share nine times in ten, but another choice of orbitals often changes a share by 10 to 60% of itself, and typically moves a centre by 0.1 eV, or by 0.3 for an early metal's d and 0.7 for a metal's p."}, "notes": ["Our DFT code projects the states on free atoms' orbitals, made orthogonal by Löwdin's method, and our own script averages over energy, so counts and shares are approximate.", "A shell's centre is the mean energy of the middle 80% of its filled states, over all its element's atoms, and its marks are the means around their 10% and 90% points. Its count includes its share of the bonds, so a formally empty shell has one too.", "Energies are from the Fermi level, and states are counted down to −12 eV, or −17 for In 5s, In 5p, Nb 4d and Se 4p. A shell may have gaps between its marks, so its centre is a mean and needn't be a level. Weight in a distant band can pull a mark far out, and the centre too.", "Densities of states are of both spins, and are converged to about 5%, except beside narrow peaks and in dips. Those at the Fermi level are averaged over about 0.1 eV, so beside a steep edge they take in its tail.", "The rest of the states lies in shells that aren't named, such as most elements' outer s, or in no orbital, as between the atoms. Most metals' empty p shells aren't projected on, so their neighbours' counts and shares take in part of that weight.", "These states are calculated without spin–orbit coupling, which would split In 5p and Se 4p."], "caution": "The crystal's structure or ground state is in some doubt; see the notes after the results.", "values": {"filled_shells": {"Ni 3d": {"electrons_per_atom": 8.8, "centre_eV": -2.14, "lower_mark_eV": -4.2, "upper_mark_eV": -0.8}, "In 5s": {"electrons_per_atom": 1.8, "centre_eV": -4.02, "lower_mark_eV": -6.7, "upper_mark_eV": -1.5}, "In 5p": {"electrons_per_atom": 1.1, "centre_eV": null, "lower_mark_eV": null, "upper_mark_eV": -1.5}, "Nb 4d": {"electrons_per_atom": 4.1, "centre_eV": -3.43, "lower_mark_eV": null, "upper_mark_eV": -0.9}, "Se 4p": {"electrons_per_atom": 4.5, "centre_eV": -3.98, "lower_mark_eV": -6.0, "upper_mark_eV": -1.5}}, "states_at_the_fermi_level_per_eV_per_atom": 0.13, "mean_states_per_eV_per_atom_in_ranges_from_the_fermi_level": {"−1.5 to 0 eV": 0.5, "−0.3 to 0 eV": 0.16, "0 to 0.3 eV": 0.29, "0 to 1.5 eV": 0.59}, "shares_at_the_fermi_level_percent": {"Nb 4d": 37, "Ni 3d": 27, "Se 4p": 23, "In 5p": 8, "In 5s": 2, "the rest": 4}, "states_at_the_fermi_level_per_eV_per_atom_of_its_element": {"Ni 3d": 0.2, "In 5s": 0.012, "In 5p": 0.058, "Nb 4d": 0.28, "Se 4p": 0.058}}, "structure": {"cell": {"a": 8.204, "b": 3.608, "c": 9.935, "beta": 111.65}, "sites": [["Ni", "2e", 0.0238, 0.25, 0.1095], ["In", "2e", 0.4625, 0.25, 0.7893], ["Nb", "2e", 0.9641, 0.25, 0.6846], ["Se", "2e", 0.1761, 0.25, 0.9424], ["Se", "2e", 0.2661, 0.25, 0.3306], ["Se", "2e", 0.8323, 0.25, 0.3853]], "relaxed_in": "r²SCAN", "starting_structure": "a calculated one from the Alexandria database"}, "ground_state": {"method": "r²SCAN", "program": "our DFT code", "energy_above_hull_meV_per_atom": 78, "magnetic_order": "none"}, "notes_on_the_results": {"notes": ["Part of In 5p lies far down, among the s bands, which pull its lower mark down to −14.1 eV, and can pull its centre too, which comes out at −5.38 eV, so neither is given as a value.", "Part of Nb 4d lies far down, among the s bands, which pull its lower mark down to −8.5 eV, so that isn't given as a value.", "Within 1.5 eV of the Fermi level the density of states, per eV and atom and averaged over about 0.1 eV, is highest (0.91) at −0.85 eV. Within 1.5 eV of the Fermi level it is lowest (0.11) at −0.05 eV.", "The remaining notes are on the crystal's structure and ground state.", "The ground state's bands, in r²SCAN, touch or overlap only slightly, and that functional can close a real gap."]}, "run_times": {"this_property": ["Our DFT code, r²SCAN single point with density of states (12 atoms, 200 k-points, 1,134-point k-mesh for the density of states): 2.0 min on 16 vCPUs (Intel Xeon)."]}}